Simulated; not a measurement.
{"property": "adsorption energy", "adsorbate": "InMe3", "adsorbate_name": "trimethylindium", "adsorbate_formula": "C3H9In", "surface": "bare wurtzite ZnO(10-10)", "series": ["Adsorption of compounds of In on bare wurtzite ZnO(10-10), changing the ligands", "Adsorption of the compounds MMe3 on bare wurtzite ZnO(10-10), changing the central atom M", "Adsorption of InMe3 on the bare nonpolar faces of hexagonal semiconductors, changing the compound", "Adsorption of InMe3 on bare oxides, changing the oxide", "Adsorption of InMe3 on wurtzite ZnO(10-10), changing how the surface is ended"], "definition": "The energy of the slab with one adsorbate, less those of the relaxed clean slab and the free adsorbate, so that a negative one means binding. It has no zero-point, thermal or spin–orbit term.", "method": "Plane-wave PAW DFT, with a dipole correction and Gaussian smearing of 0.01 eV, extrapolated to none. r²SCAN+rVV10 relaxed the slabs at a cutoff of 570 eV with the Γ point. rev-vdW-DF2, RPBE-D3, HSE06-D3 and ωB97M-V are self-consistent single points on those structures, at 510 eV (570 for ωB97M-V). D3 is the dftd3 library's, with zero damping for RPBE and Becke–Johnson damping for HSE06. The free adsorbate is in a box, at Γ, relaxed from a conformer that the learned potential OrbMol chose. The DFT code's cutoffs are the middle of a smooth edge, and its single points have its search for lower electronic states. The slab's runs have no spin, and that with the adsorbate was tested for a magnetic state.", "slab": "The slab was cut from the bulk crystal, with 4 bilayers, of which the lowest 2 are held. Its back is bare and relaxed. Its cell has 64 Zn and 64 O, and one adsorbate on one side, which is 0.75 per nm².", "search": "The learned potential PET-MAD with D3 and another learned potential proposed poses from 240 starts and 48 further moves. DFT took a few steps in 12 trials, and went on to relax 5. The search was for the whole molecule, and didn't look for its reactions, whose products may lie much lower. Starts were put in contact, so a barrier may lie between the gas and a structure here.", "known_errors": "Against 25 measured energies of small molecules on bare MgO, TiO₂ and ZnO, r²SCAN+rVV10 passed our check. It missed them by 0.12 eV on average (20% of their mean), always binding too strongly, and changes between like cases by 0.08 eV (23%). The other methods' errors in the energies were 9% in rev-vdW-DF2, 17% in RPBE-D3, 24% in HSE06-D3 and 19% in ωB97M-V. None of those adsorbates had In, so this case counts as unchecked. In 76 adsorptions of molecules on silicon and, less often, its oxide and nitride, mostly weak ones, the mean differences from our values corrected to CCSD(T) were 8% (0.05 eV) for r²SCAN+rVV10, 10% for rev-vdW-DF2, 12% for ωB97M-V, 15% for RPBE-D3 and 17% for HSE06-D3. In 70 random cases, two searches that were at least as thorough as this one differed by over 0.05 eV in five (by up to 1.2 eV, or about 50%), and in a sixth only one of them found a minimum with the molecule whole. So a lower structure is missed in a few per cent or more. In 25 cases, 1.3 to 2 times the area moved the energy by 0.02 eV on average (1%), and 0.19 at most. In 27 cases on nine crystalline faces, a slab half as thick again moved it by 0.01 eV on average (1%) and 0.08 at most, but on rutile TiO₂(110) the thickness moved it by up to 0.3 eV (12%).", "doubts": ["Some of these results are doubtful; see the notes after them."], "adsorption_energy_eV": {"r²SCAN+rVV10": -1.92, "rev-vdW-DF2": -1.64, "RPBE-D3": -1.8, "HSE06-D3": -1.94, "ωB97M-V": -1.85}, "agreement": "The 5 functionals agree on the sign. They span 0.30 eV, or 16% of r²SCAN+rVV10's value.", "lower_product_from_another_start": {"about": "So in r²SCAN+rVV10 the whole adsorbate is at best metastable. The barrier to this wasn't calculated and may be high, and other products may lie lower.", "binding": "It is split into C2H6In (bonded to the surface's O) and CH3 (bonded to the surface's Zn). Within the adsorbate 1 In–C bond opened.", "energy_from_the_same_zero_eV": {"r²SCAN+rVV10": -2.08, "rev-vdW-DF2": -1.73, "RPBE-D3": -2.06, "HSE06-D3": -1.94, "ωB97M-V": -1.99}}, "in_r²SCAN+rVV10": {"geometry": {"about": "A bond here is a distance within 0.4 Å of the sum of two covalent radii, or 0.3 Å with H.", "binding": "1 of its C is bonded to 1 Zn of the surface; its In is bonded to 1 O of the surface.", "bonds_to_the_surface": {"adsorbate C (which had bonds to 3 H and 1 In) to surface Zn (which had bonds to 3 O)": {"ang": [2.04], "bond_index_ICOBI": [0.37]}, "adsorbate In (which had bonds to 3 C) to surface O (which had bonds to 3 Zn)": {"ang": [2.17], "bond_index_ICOBI": [0.5]}}, "height_of_its_lowest_C_over_the_outermost_O_ang": 2.16, "its_most_changed_bonds_free_and_adsorbed_ang": {"In–C": [[2.169, 2.602], [2.169, 2.148], [2.169, 2.149]]}, "angles_free_and_adsorbed_deg": {"at its bonded In": [[119.3, 120.0, 120.7], [101.1, 105.0, 133.9]]}, "largest_move_in_the_slab_but_for_H_ang": {"Zn": 0.57}, "shortest_distance_to_its_periodic_images_ang": 5.59}, "parts_of_the_energy_eV": {"straining_the_slab": 0.73, "straining_the_adsorbate": 1.63, "between_its_periodic_images_without_the_slab": -0.01, "joining_the_two_in_those_shapes": -4.27}, "rVV10's_term_within_the_whole_eV": -0.4, "bader_charges_e": {"net_on_the_adsorbate's_atoms": 0.2, "at_its_closest_bonds_before_and_after": {"adsorbate C (which had bonds to 3 H and 1 In)": [-0.38, -0.49], "surface Zn (which had bonds to 3 O)": [1.25, 1.15], "adsorbate In (which had bonds to 3 C)": [1.23, 1.36], "surface O (which had bonds to 3 Zn)": [-1.25, -1.3]}}, "dipole_of_the_free_adsorbate_debye": 0.01, "shift_of_the_vacuum_level_on_adsorption_eV": -0.27, "other_relaxed_structures": [{"binding": "Its In is bonded to 1 O and 1 Zn of the surface; 1 of its C is bonded to 1 Zn of the surface.", "closest_bonds": ["adsorbate In (which had bonds to 3 C) to surface O (which had bonds to 3 Zn), 2.22 Å", "adsorbate C (which had bonds to 3 H and 1 In) to surface Zn (which had bonds to 3 O), 2.15 Å"], "energy_from_the_same_zero_eV": -1.85}, {"binding": "Its In is bonded to 1 O of the surface.", "closest_bonds": ["adsorbate In (which had bonds to 3 C) to surface O (which had bonds to 3 Zn), 2.26 Å"], "energy_from_the_same_zero_eV": -1.8}], "structure": {"about": "In Å, from the slab's nearest atom, with z along the outward normal.", "cell_ang": [[12.903, 0.0, 0.0], [0.0, 10.392, 0.0], [0.0, 0.0, 30.0]], "adsorbate": ["In 0.02 2.06 2.03", "C 2.00 2.45 2.75", "H 2.22 1.78 3.58", "H 2.06 3.48 3.11", "H 2.72 2.30 1.95", "C 0.01 -0.55 1.96", "H 0.95 -0.49 2.52", "H -0.10 -1.61 1.69", "H -0.81 -0.35 2.65", "C -1.95 2.60 2.70", "H -2.18 2.06 3.62", "H -1.98 3.67 2.92", "H -2.68 2.36 1.93"], "nearest_atoms_of_the_slab": ["Zn 0.00 0.00 0.00", "O 0.01 2.04 -0.15", "O 3.23 1.99 -0.23", "O -3.22 1.98 -0.23", "O 0.00 -3.20 -0.19", "Zn -1.61 2.58 -1.06", "Zn 1.62 2.58 -1.07", "Zn -1.60 -2.54 -1.01", "Zn 3.20 0.16 -0.55", "Zn 1.60 -2.54 -1.01", "O -1.54 -0.58 -1.12", "Zn -3.20 0.16 -0.56", "O 1.55 -0.57 -1.12", "Zn -4.83 2.61 -1.02", "Zn 4.84 2.61 -1.02"]}}, "orbital_levels_from_the_vacuum_eV": {"about": "A thin slab's edges differ from a thick crystal's, and may be those of either face. An empty level within 1.2 eV of the vacuum is left out.", "r²SCAN+rVV10": {"clean_slab_over_the_whole_zone": {"highest_filled": -5.9, "lowest_empty": -4.64}, "free_adsorbate": {"highest_filled": -6.04, "lowest_empty": -1.29}, "with_the_adsorbate_on_the_mesh": {"highest_filled": -5.64, "lowest_empty": -4.35, "shares_of_those_on_the_adsorbate": [0.0, 0.02]}}, "HSE06": {"clean_slab_over_the_whole_zone": {"highest_filled": -6.7, "lowest_empty": -4.16}, "free_adsorbate": {"highest_filled": -6.61, "lowest_empty": -1.21}, "with_the_adsorbate_on_the_mesh": {"highest_filled": -6.5, "lowest_empty": -3.92, "shares_of_those_on_the_adsorbate": [0.0, 0.01]}}}, "notes_on_the_results": {"doubts": ["It counts as whole, but has 1 In–C bond stretched by over 18%, and so has gone part of the way to a reaction."]}, "runs_below": "They are those on the slab with its adsorbate, and any that ran out of memory. The references' had like inputs, and are left out with their warnings. The first steps were stopped after six on purpose, which the DFT code can call a failure.", "run_times": ["relaxations with a learned potential, and not DFT (141 atoms): 45 s on one shared H100.", "search for poses with the learned potential PET-MAD-S 1.6.0 and D3 (141 atoms): 888 s on 16 vCPUs (Intel Xeon).", "r²SCAN+rVV10 first steps from several poses in the DFT code, 4 runs (141 atoms): 219 to 426 s each on 8 vCPUs (AMD EPYC).", "r²SCAN+rVV10 relaxation, 4 runs (141 atoms): 114 to 278 s each on 8 vCPUs (AMD EPYC, Intel Xeon).", "r²SCAN+rVV10 single point, 4 runs (141 atoms): 115 to 221 s each on 8 vCPUs (AMD EPYC).", "run in the DFT code that needed more memory: 100 s on 8 vCPUs (AMD EPYC).", "r²SCAN+rVV10 single point (141 atoms): 67 s on 16 vCPUs (AMD EPYC).", "rev-vdW-DF2 and RPBE single points, 2 runs (141 atoms): 57 to 82 s each on 8 vCPUs (AMD EPYC, Intel Xeon).", "HSE06 single point, 2 runs (141 atoms): 14 s each on one H200.", "ωB97M-V single point, 2 runs (141 atoms): 21 s each on one H200."]}